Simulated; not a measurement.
{"material": "amorphous Si₄₃N₂₉H₂₈ at 2.331 g/cm³", "family": "covalent amorphous films", "design": {"base": "Si", "second": "N", "second_percent": 29, "third": "H", "third_percent": 28, "fourth": null, "fourth_percent": 0, "packing": 93}, "nominal_atomic_percent": {"H": 28.0, "N": 29.0, "Si": 43.0}, "method": "One cell of this glass, which learned potentials quenched from the melt and DFT then relaxed. One cell's values scatter about the glass's. Springs hindered gas molecules from forming while it was hot, and where there is Si they also hinder any O from bonding to C or H. The density is an input. So fast a quench leaves far more dangling bonds than a real film has, and the composition may really crystallise or unmix. VASP then calculated the cells in r²SCAN+rVV10 at one k-point, without spin. A cell counts as relaxed if no force is over 0.15 eV/Å. A learned potential proposes how the ions follow a strain or a field, and directions in which it slides are pinned. That can leave one cell's modulus a fifth too high. The moduli are Voigt's averages, an upper bound. Neighbours are counted within 0.4 Å of the sum of their covalent radii but not across four-membered rings, and their means are over the atoms other than hydrogen. The mean bond length averages each kind of bond's median, and leaves out bonds to hydrogen. The formation energy is from the elements' crystals and molecules, whose runs had their own cutoff and k-meshes, with no correction. The electrons' responses are plain r²SCAN's. The spectrum is of independent electrons on a finer mesh, with the empty bands raised by HSE06's shift. The index is at 633 nm, from ε∞ in a finite field, with that spectrum's dispersion. A defect's absorption can pull a cell's index below √ε∞.", "check_against_measurements": {"summary": "Against measurements on deposited films, at their measured densities, this method's mean error, and its root-mean-square error in a change, were: Young's modulus 15% high and 31% (9 cases, and 4 with no value); index 31% high and 76% (10 cases, and 7 with no value); dielectric constant κ 4% low and 23% (13 cases, and 1 with no value). Over amorphous materials of all sorts, they were 1% high and 2% for 50 bond lengths, and 1% high and 13% for 53 coordination numbers. The index did no better than predicting no change. No formation energy or thermal conductivity was compared.", "properties": {"Young's modulus": {"bar": "missed, with an error in a change of 31%, against a bar of 22% and 143% for predicting no change", "least_change_taken_as_resolved": "37%"}, "dielectric constant κ": {"bar": "missed, with an error in a change of 23%, against a bar of 15% and 40% for predicting no change", "least_change_taken_as_resolved": "27%"}, "mean bond length": {"bar": "missed, with an error in a change of 2.7% among films, against a bar of 2% and 22% for predicting no change", "least_change_taken_as_resolved": "4%"}, "mean coordination number": {"bar": "missed, with an error in a change of 13% (15% among films), against a bar of 10% and 69% for predicting no change", "least_change_taken_as_resolved": "17%"}}, "failed": {"refractive index": "an error in a change of 76%, against a bar of 3.5% and 18% for predicting no change"}}, "atoms_in_the_cell": {"H": 34, "N": 36, "Si": 53}, "density_g_per_cm3": 2.331, "youngs_modulus_gpa": 133.031, "mean_coordination": 3.562, "mean_bond_length_angstrom": 1.909, "formation_energy_ev_per_atom": -0.485, "pressure_gpa": -0.683, "static_dielectric_constant": 9.966, "refractive_index": 2.583, "bulk_modulus_gpa": 83.773, "shear_modulus_gpa": 53.844, "electronic_dielectric_constant": 6.356, "hse06_gap_between_levels_at_gamma_ev": 0.772, "failures": [], "structure_from_the_learned_potential": {"cubic_cell_side_angstrom": 11.303, "positions_angstrom": {"H": [[5.655, 8.323, 8.609], [3.754, 9.778, 10.895], [4.176, 7.152, 9.942], [10.182, 2.948, 4.224], [5.977, 1.36, 8.75], [4.981, 7.759, 4.587], [9.682, 10.709, 0.711], [4.276, 0.731, 4.029], [1.642, 8.753, 4.055], [3.957, 0.625, 9.751], [9.41, 10.965, 10.421], [8.896, 1.316, 4.657], [7.657, 9.942, 1.907], [7.738, 1.891, 6.657], [8.675, 2.368, 2.153], [7.671, 2.252, 8.963], [3.962, 2.431, 8.582], [5.429, 3.629, 4.912], [10.081, 9.108, 8.526], [10.11, 0.819, 2.74], [2.864, 2.722, 6.562], [1.943, 2.927, 8.799], [3.291, 9.043, 8.183], [2.214, 10.295, 9.283], [9.17, 10.478, 4.566], [1.533, 8.013, 9.035], [4.879, 8.264, 0.689], [0.125, 7.038, 10.723], [10.668, 9.016, 5.548], [4.297, 4.658, 3.551], [7.235, 8.186, 3.503], [5.76, 10.599, 3.832], [2.403, 7.775, 11.184], [1.224, 6.246, 4.298]], "N": [[3.477, 6.879, 2.488], [0.603, 4.909, 9.758], [6.048, 10.42, 10.026], [9.121, 5.515, 9.91], [0.333, 11.28, 4.729], [0.22, 10.068, 2.271], [7.679, 4.128, 0.605], [4.929, 0.21, 1.153], [3.544, 4.611, 9.97], [0.796, 7.405, 1.981], [2.155, 0.331, 0.255], [9.641, 8.126, 1.074], [10.514, 5.135, 0.923], [1.551, 5.462, 3.707], [7.308, 1.272, 0.156], [4.973, 5.035, 1.037], [0.396, 0.753, 9.392], [7.771, 8.013, 10.048], [7.829, 6.305, 7.54], [3.012, 9.492, 2.011], [0.389, 9.544, 10.844], [10.744, 2.554, 8.125], [8.952, 0.074, 9.609], [1.324, 1.544, 2.617], [10.091, 11.172, 7.033], [7.212, 6.791, 1.21], [0.869, 2.814, 11.256], [6.131, 2.539, 2.351], [2.894, 10.717, 6.231], [6.323, 5.651, 9.972], [9.601, 2.729, 10.646], [7.325, 9.731, 0.968], [7.633, 9.698, 7.802], [2.085, 5.049, 0.963], [3.462, 2.672, 1.072], [3.939, 1.556, 3.54]], "Si": [[10.611, 9.589, 0.891], [1.718, 4.159, 4.823], [5.594, 4.008, 6.555], [4.648, 1.751, 1.977], [7.558, 1.503, 5.238], [7.184, 8.998, 6.237], [3.46, 10.613, 0.758], [2.245, 5.417, 6.824], [8.82, 7.254, 6.306], [7.758, 6.38, 9.29], [6.63, 6.983, 2.869], [0.668, 4.534, 0.175], [9.149, 10.39, 8.23], [2.102, 4.387, 8.951], [1.247, 7.491, 6.312], [5.042, 7.953, 6.077], [10.335, 10.449, 5.463], [1.604, 0.567, 5.78], [4.176, 2.315, 7.133], [4.31, 8.31, 2.081], [11.133, 2.322, 9.881], [1.151, 8.037, 10.453], [2.328, 2.001, 4.017], [10.698, 7.572, 7.636], [4.674, 5.86, 9.402], [1.297, 10.905, 10.249], [0.156, 0.319, 3.037], [7.483, 2.556, 1.307], [9.228, 4.378, 11.214], [6.411, 11.055, 0.286], [9.759, 6.04, 4.19], [0.054, 0.982, 7.658], [6.517, 5.396, 0.375], [7.982, 8.174, 0.475], [1.46, 8.938, 2.611], [4.491, 5.927, 7.067], [7.787, 4.705, 6.749], [7.633, 5.218, 4.333], [6.286, 10.879, 5.205], [4.48, 0.042, 6.697], [8.342, 1.616, 10.096], [4.727, 5.729, 2.624], [5.123, 0.165, 8.973], [10.029, 3.903, 7.279], [1.967, 6.167, 2.242], [1.892, 1.863, 0.975], [10.722, 4.051, 5.074], [3.556, 4.282, 0.388], [6.609, 3.156, 3.914], [10.55, 5.589, 8.866], [6.754, 9.112, 9.183], [10.456, 6.742, 1.848], [3.001, 9.025, 6.721]]}}, "structure_relaxed_by_dft": {"cubic_cell_side_angstrom": 11.303, "positions_angstrom": {"H": [[5.624, 8.338, 8.592], [3.743, 9.845, 10.837], [4.165, 7.156, 9.841], [10.087, 2.899, 4.292], [6.031, 1.3, 8.623], [4.965, 7.738, 4.569], [9.752, 10.735, 0.615], [4.236, 0.671, 4.03], [1.714, 8.806, 4.058], [4.002, 0.696, 9.746], [9.314, 11.078, 10.387], [8.845, 1.153, 4.442], [7.798, 10.033, 1.845], [7.912, 1.801, 6.57], [8.682, 2.379, 2.172], [7.577, 2.422, 8.99], [4.035, 2.457, 8.627], [5.37, 3.5, 4.995], [9.946, 9.28, 8.806], [10.086, 0.803, 2.732], [2.914, 2.742, 6.569], [1.983, 2.895, 8.856], [3.209, 8.944, 8.179], [2.264, 10.34, 9.24], [9.153, 10.319, 4.67], [1.56, 7.948, 9.028], [4.638, 8.161, 0.452], [0.123, 7.041, 10.722], [10.828, 8.959, 5.609], [4.367, 4.674, 3.654], [7.334, 8.115, 3.544], [5.671, 10.569, 3.841], [2.433, 7.671, 11.196], [1.137, 6.196, 4.271]], "N": [[3.494, 6.87, 2.522], [0.618, 4.91, 9.764], [6.05, 10.436, 10.034], [9.136, 5.542, 9.922], [0.317, 11.275, 4.736], [0.235, 10.073, 2.263], [7.684, 4.186, 0.647], [4.934, 0.233, 1.149], [3.564, 4.614, 9.989], [0.806, 7.401, 2.02], [2.156, 0.358, 0.248], [9.662, 8.144, 1.05], [10.522, 5.157, 0.935], [1.541, 5.423, 3.708], [7.273, 1.347, 0.159], [4.992, 5.049, 1.088], [0.386, 0.74, 9.408], [7.781, 8.042, 10.011], [7.845, 6.278, 7.548], [3.029, 9.49, 1.961], [0.478, 9.516, 10.844], [10.755, 2.536, 8.14], [8.875, 0.197, 9.565], [1.322, 1.537, 2.635], [10.121, 11.137, 7.048], [7.153, 6.903, 1.159], [0.846, 2.815, 11.281], [6.129, 2.555, 2.407], [2.879, 10.664, 6.219], [6.333, 5.661, 9.98], [9.586, 2.775, 10.64], [7.373, 9.786, 0.951], [7.597, 9.737, 7.777], [2.094, 5.052, 0.971], [3.462, 2.688, 1.107], [3.922, 1.513, 3.555]], "Si": [[10.659, 9.595, 0.855], [1.682, 4.136, 4.85], [5.671, 3.892, 6.581], [4.649, 1.758, 2.008], [7.585, 1.403, 5.173], [7.146, 8.979, 6.241], [3.464, 10.642, 0.736], [2.308, 5.361, 6.839], [8.759, 7.239, 6.278], [7.767, 6.396, 9.296], [6.369, 7.404, 2.66], [0.673, 4.541, 0.186], [9.12, 10.422, 8.26], [2.118, 4.363, 8.971], [1.281, 7.409, 6.237], [5.035, 7.907, 6.061], [10.376, 10.376, 5.502], [1.605, 0.537, 5.785], [4.189, 2.269, 7.172], [4.288, 8.269, 1.907], [11.115, 2.311, 9.907], [1.199, 7.991, 10.448], [2.322, 1.999, 4.032], [10.739, 7.49, 7.538], [4.693, 5.846, 9.382], [1.331, 10.901, 10.231], [0.141, 0.316, 3.041], [7.477, 2.604, 1.339], [9.232, 4.413, 11.235], [6.419, 11.1, 0.285], [9.617, 5.987, 4.16], [0.053, 0.962, 7.675], [6.514, 5.449, 0.399], [8.011, 8.221, 0.427], [1.49, 8.949, 2.615], [4.56, 5.847, 7.027], [7.826, 4.639, 6.802], [7.485, 5.231, 4.476], [6.236, 10.835, 5.2], [4.454, 0.004, 6.707], [8.278, 1.723, 10.079], [4.782, 5.736, 2.709], [5.132, 0.161, 8.962], [10.043, 3.874, 7.298], [1.986, 6.156, 2.268], [1.888, 1.878, 0.994], [10.673, 4.031, 5.071], [3.578, 4.299, 0.419], [6.632, 3.138, 3.987], [10.558, 5.584, 8.869], [6.735, 9.127, 9.165], [10.462, 6.758, 1.85], [2.975, 8.953, 6.702]]}}, "run_times": ["melt and quenches on learned NEPs in LAMMPS, and an anneal on PET-MAD-S 1.6, 6 runs (123 to 126 atoms): 5,302 to 8,058 s each on 4 vCPUs (AMD EPYC).", "r²SCAN+rVV10 relaxation in VASP, 6 runs (123 to 126 atoms): 403 to 926 s each on 16 vCPUs (AMD EPYC, Intel Xeon).", "r²SCAN response to a field in VASP, 4 runs (123 to 126 atoms): 1,098 to 1,731 s each on 16 vCPUs (AMD EPYC, Intel Xeon).", "r²SCAN+rVV10 force constants in VASP, 4 runs (123 to 126 atoms): 440 to 873 s each on 16 vCPUs (AMD EPYC, Intel Xeon).", "r²SCAN+rVV10 elastic constants in VASP, 6 runs (123 to 126 atoms): 787 to 1,854 s each on 16 vCPUs (AMD EPYC, Intel Xeon).", "HSE06 levels in VASP, 4 runs (123 to 126 atoms): 101 to 115 s each on 16 vCPUs (AMD EPYC, Intel Xeon).", "r²SCAN optical spectrum in VASP, 4 runs (123 to 126 atoms): 315 to 665 s each on 16 vCPUs (AMD EPYC, Intel Xeon)."]}